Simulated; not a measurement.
{"formula": "CaTi4(PO4)6", "space_group": "R-3", "property": "band gap under pressure", "method": {"name": "r²SCAN, from cells of slightly less and more volume with the shape and atoms relaxed, at 0 K", "program": "dft", "known_error": "In our tests of r²SCAN on nine mostly stiff crystals without moments, the gap's dE/d ln V was on average 1.0 eV from the measured one and its dE/dP 7 meV per GPa, though a soft crystal's error per GPa can be many times that."}, "notes": ["The remaining notes are on the crystal's structure and ground state.", "In a wide-gap oxide of Ti, V, Nb, Ta, Mo or W, the gap in r²SCAN is typically 0 to 15% below the measured edge of absorption, by our tests."], "structure": {"cell": {"a": 8.402, "c": 22.045}, "sites": [["Ca", "3a", 0, 0, 0], ["Ti", "6c", 0, 0, 0.1479], ["Ti", "6c", 0, 0, 0.3583], ["P", "18f", 0.0055, 0.2873, 0.7477], ["O", "18f", 0.0015, 0.812, 0.1929], ["O", "18f", -0.0089, 0.8171, 0.9135], ["O", "18f", 0.0666, 0.2134, 0.6949], ["O", "18f", 0.0672, 0.2165, 0.4047]], "relaxed_in": "r²SCAN", "starting_structure": "a calculated one from the Materials Project"}, "values": {"gap_slope_with_pressure_meV_per_GPa": 61.6, "gap_slope_with_log_volume_eV": -4.07, "least_direct_gap_slope_with_log_volume_eV": -4.08, "hydrostatic_bulk_modulus_GPa": 66.1}, "ground_state": {"method": "r²SCAN", "program": "dft", "energy_above_hull_meV_per_atom": 0, "band_gap_eV": 3.34, "magnetic_order": "none"}, "notes_on_the_results": {"notes": ["With 2% less and more volume (steps of 0.02 in ln V), and the shape and atoms relaxed, the pressure changes by +1.28 and −1.37 GPa, which is a bulk modulus of 66.1 GPa. Each 1% of volume changes a by 0.49% and c by 0.02%.", "The r²SCAN gap changes by +75 meV when squeezed and by −88 meV when stretched, so dE/d ln V is −4.07 eV and dE/dP is 61.6 meV per GPa.", "The gap stays direct, so the least direct gap has nearly the same slope."]}, "run_times": {"this_property": ["r²SCAN relaxation in a fixed cell, 5 runs (35 atoms, 98 k-points): from 15 s (2 steps) to 31 s (7 steps) on 16 vCPUs (AMD EPYC), summing to 2.0 min.", "r²SCAN single point with band energies, 3 runs (35 atoms, 25 k-points, bands at 32 k-points): 10 to 13 s each on 16 vCPUs (AMD EPYC), summing to 33 s.", "Together these used 42 vCPU-minutes."]}}